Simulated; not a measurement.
{"formula": "Rh2Cu3Zn3", "space_group": "Pmmm", "property": "phonon-limited electrical resistivity", "method": {"name": "Harmonic phonons and their coupling to the electrons by linear response in r²SCAN, without spin–orbit coupling, and then the Boltzmann equation, whose result our own script scales to the converged plasma energy", "program": "dft", "known_error": "In our tests it gave 0.35 to 1.6 times the measured resistivities of 37 compounds, and typically 0.85 times."}, "notes": ["The mesh of phonons stands for a supercell 11 Å wide. The electrons' smearing of 0.4 eV, with which the phonons were calculated, can hide a weak charge-density wave. For the sums over the Fermi surface, the phonons and their coupling were interpolated onto a much denser mesh.", "The resistivity that is given without an axis is the inverse of the conductivity's mean over directions, the mean free path is a mean too, and the plasma energy a root mean square.", "In our tests on 20 superconductors, λ in r²SCAN was typically 1.5 times the value inferred from experiment."], "values": {"resistivity_300K_microohm_cm": 7.0, "resistivity_by_axis_300K_microohm_cm": {"a": 6.5, "b": 7.3, "c": 7.1}, "resistivity_rise_300K_percent_per_K": 0.36, "resistivity_77K_microohm_cm": 1.2, "resistivity_of_8nm_wire_along_best_of_three_axes_300K_microohm_cm": 21, "current_weighted_mean_free_path_300K_nm": 20, "drude_lifetime_300K_fs": 25, "electronic_thermal_conductivity_by_wiedemann_franz_300K_W_per_m_K": 110, "plasma_energy_eV": 5.3, "plasma_energy_by_axis_eV": {"a": 5.4, "b": 5.0, "c": 5.5}, "root_mean_square_fermi_speed_1e6_m_per_s": 0.72, "states_of_both_spins_at_fermi_level_per_eV_per_atom": 0.26, "electron_phonon_coupling_lambda": 0.17, "transport_electron_phonon_coupling": 0.19, "phonon_energy_below_which_half_of_the_transport_coupling_lies_meV": 15, "phonon_energy_below_which_half_of_the_resistivity_at_77K_lies_meV": 13}, "structure": {"cell": {"a": 3.751, "b": 3.847, "c": 7.038}, "sites": [["Rh", "2q", 0, 0, 0.2527], ["Cu", "1e", 0, 0.5, 0], ["Cu", "2t", 0.5, 0.5, 0.2449], ["Zn", "1b", 0.5, 0, 0], ["Zn", "1d", 0.5, 0, 0.5], ["Zn", "1g", 0, 0.5, 0.5]], "relaxed_in": "r²SCAN", "starting_structure": "a calculated one from the Alexandria database"}, "ground_state": {"method": "r²SCAN", "program": "dft", "energy_above_hull_meV_per_atom": 9, "magnetic_order": "none"}, "notes_on_the_results": {"notes": ["In μΩ cm, the resistivity is 1207 times the transport coupling, λ_tr, over the square of the plasma energy in eV, times 0.97 for how fully 300 K excites the phonons, and times 0.91 for the rest: the current favours the states that scatter least, and the bands change within kT of the Fermi level. The rise with temperature and the value at 77 K are by Ziman's formula, which at 77 K lay 10 to 80% above the full Boltzmann equation in our tests.", "The wire is a square one along c, the best of three directions at right angles, whose walls scatter every electron diffusely. Wires in other directions may differ: in our two tests on cubic metals, they gave up to 7% more in NiAl, and about twice as much in ReO₃.", "The mean free path isn't scaled to the converged plasma energy, and its convergence with the mesh for the Fermi surface wasn't checked. With an eighth of the points on the mesh for the Fermi surface, the resistivity comes out 2% lower, and changes by up to 2% along single directions, and the wire's differs by 1%. The full mesh's density of states is within 3% of the converged one. The phonons' own mesh wasn't refined. At q = (0, 0.5, 0), q = (0, 0.5, 0.5), q = (0.5, 0, 0), q = (0.5, 0, 0.5), q = (0.5, 0.5, 0) and q = (0.5, 0.5, 0.5) in the reciprocal axes of the cell that is given, where a distortion would double the primitive cell, the phonons are merely interpolated, so an instability there could be missed."]}, "run_times": {"this_property": ["r²SCAN single point, 2 runs (8 atoms): 8 s (90 k-points) and 31 s (810 k-points) on 4 vCPUs (Intel Xeon).", "r²SCAN relaxation (8 atoms, 392 k-points, 5 steps): 5 s on 16 vCPUs (AMD EPYC).", "r²SCAN DFPT electron–phonon coupling with its ground state, Boltzmann resistivity and Eliashberg equations (8 atoms, 486 k-points, 18-point q-mesh, 9,216-point fine k- and q-mesh): 44 min on 60 vCPUs (Intel Xeon).", "Together these used 45 vCPU-hours."]}}